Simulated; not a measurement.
{"material": "amorphous Mg₀.₉Al₀.₁O₁.₀₅ on 4H-SiC", "family": "amorphous insulators on GaN and silicon carbide", "design": {"channel": "4H-SiC", "host": "Mg", "guest": "Al", "share": 0.1, "nitrogen": 0}, "what": "one cell of amorphous Mg₀.₉Al₀.₁O₁.₀₅", "formula": "Al6Mg58O67", "method": "Quenched from the melt with the learned potential PET-MAD, which also gave the vibrations, and relaxed with its cell in r²SCAN (our DFT code). The gap with vibrations is from one snapshot, so its difference from the gap at rest is noisy. A gap is at Γ. It passes over one filled level for every 20 anions, and up to as many empty ones that are spread over fewer than ten atoms. The optical permittivity is from r²SCAN in VASP.", "check_against_measurements": {"summary": "Barriers for holes were compared with 18 photoemission values from three groups, mostly of simple oxides on GaN. A change of insulator within one group's values was 0.63 eV off, against 1.03 eV for predicting no change, but among the metal oxides alone it was hardly better than predicting no change. Barriers for electrons failed the same check (1.6 eV off, no better than no change), and oxynitrides, the interface's own dipole and the other properties are unchecked.", "properties": {"barrier for holes": {"bar": "missed, with an error in a change of 0.63 eV, where 0.5 was allowed and predicting no change gives 1.03", "least_change_taken_as_resolved": "0.65 eV"}}, "failed": {"barrier for electrons": "an error in a change of 1.63 eV, against a bar of 0.50 and 1.60 for predicting no change"}}, "known_limit": "Against 12 measured cases on GaN and SiC, ten of this method's conduction edges were within about 0.8 eV, as often high as low. MgO's was about 3 eV too low, and that of an oxide of Al and Ti 1.5 eV too high. So a change in the barrier for electrons between insulators was no better than predicting none.", "caveats": ["By our own rule, a cell is partly crystallised if its cations' strongest Bragg peak is over half a perfect crystal's. Glassy ones have 0.15 to 0.4 of it, and some lie between.", "The hybrid's gaps of these glasses can miss those of real films by about 2 eV either way. Silica's is 9.9 eV against a measured 8.9 (Afanas'ev and Stesmans, 2000), and MgO's barriers on GaN are 2.3 eV for holes and 0.1 for electrons, against a measured 1.2 and 2.8 (Supardan and colleagues, 2019)."], "quench_ps": 14.7, "partly_crystallised": false, "density_g_cm3": 2.924, "optical_permittivity_zz": 2.871, "gap_ev": {"r2scan": 3.3, "hse06": 4.273, "dielectric_dependent_pbe0": 5.932, "dielectric_dependent_pbe0_with_vibrations": 5.659}, "cations": {"Al": {"anions_around": 4.333, "median_bond_angstrom": 1.798}, "Mg": {"anions_around": 4.552, "median_bond_angstrom": 2.02}}, "largest_force_left_ev_angstrom": 0.034, "structure_from_learned_potential": {"lattice_angstrom": [[11.49, 0.0, 0.0], [0.0, 11.49, 0.0], [0.0, 0.0, 11.49]], "sites_fractional": [["Mg", 0.0704, 0.9754, 0.5353], ["Mg", 0.8594, 0.1016, 0.6713], ["Mg", 0.7339, 0.2935, 0.5187], ["Mg", 0.3728, 0.3703, 0.4005], ["O", 0.409, 0.3071, 0.5638], ["O", 0.0828, 0.4431, 0.9362], ["Al", 0.9872, 0.6456, 0.7205], ["O", 0.2815, 0.5039, 0.4353], ["O", 0.1406, 0.9634, 0.8713], ["O", 0.04, 0.2026, 0.8706], ["Mg", 0.5453, 0.8365, 0.9679], ["Mg", 0.2687, 0.2547, 0.6564], ["Mg", 0.0782, 0.9795, 0.0271], ["O", 0.1132, 0.4775, 0.2477], ["Mg", 0.2423, 0.7648, 0.6546], ["O", 0.9051, 0.2698, 0.6917], ["Mg", 0.0817, 0.8852, 0.308], ["Mg", 0.3958, 0.12, 0.8999], ["O", 0.9884, 0.2578, 0.3261], ["O", 0.3236, 0.6203, 0.6333], ["Mg", 0.8987, 0.5137, 0.9338], ["Mg", 0.2532, 0.5759, 0.2896], ["Mg", 0.1625, 0.2119, 0.984], ["O", 0.463, 0.4368, 0.7826], ["Mg", 0.8571, 0.9467, 0.131], ["Mg", 0.569, 0.225, 0.2659], ["Mg", 0.3595, 0.0129, 0.6621], ["O", 0.4778, 0.5819, 0.3288], ["O", 0.9413, 0.6901, 0.8815], ["O", 0.1861, 0.8519, 0.5149], ["Mg", 0.5023, 0.4963, 0.1846], ["Mg", 0.4935, 0.159, 0.5377], ["O", 0.4176, 0.9621, 0.971], ["O", 0.742, 0.6272, 0.9917], ["Mg", 0.5823, 0.917, 0.7102], ["O", 0.3688, 0.8614, 0.7287], ["O", 0.9343, 0.6383, 0.3828], ["O", 0.7074, 0.697, 0.453], ["O", 0.8276, 0.7677, 0.1747], ["Mg", 0.7248, 0.4172, 0.0795], ["O", 0.4428, 0.3421, 0.2452], ["O", 0.7045, 0.9267, 0.3359], ["O", 0.2869, 0.5631, 0.9032], ["O", 0.1904, 0.3865, 0.7153], ["O", 0.1267, 0.2992, 0.1227], ["Mg", 0.8704, 0.2311, 0.8703], ["Mg", 0.938, 0.0914, 0.3567], ["Mg", 0.0678, 0.7237, 0.4618], ["O", 0.7046, 0.9918, 0.0623], ["O", 0.0674, 0.3966, 0.4911], ["Mg", 0.771, 0.7067, 0.8265], ["Mg", 0.7836, 0.4183, 0.7296], ["Mg", 0.2907, 0.8844, 0.8807], ["O", 0.349, 0.6228, 0.1506], ["Al", 0.1047, 0.3602, 0.3475], ["Al", 0.3542, 0.6543, 0.0019], ["Mg", 0.9438, 0.5171, 0.5002], ["O", 0.509, 0.085, 0.183], ["O", 0.6872, 0.5697, 0.7584], ["Mg", 0.2097, 0.7783, 0.1553], ["O", 0.0609, 0.6135, 0.5853], ["Mg", 0.622, 0.1782, 0.774], ["O", 0.6653, 0.8494, 0.8418], ["O", 0.9671, 0.9676, 0.678], ["O", 0.9356, 0.0893, 0.1831], ["Al", 0.7046, 0.6789, 0.1324], ["Mg", 0.8529, 0.8612, 0.5856], ["O", 0.7699, 0.1051, 0.8142], ["O", 0.9373, 0.5024, 0.754], ["O", 0.1159, 0.7319, 0.7677], ["Mg", 0.6136, 0.8321, 0.4548], ["Mg", 0.6122, 0.9435, 0.1965], ["O", 0.787, 0.3753, 0.9035], ["Mg", 0.4492, 0.7378, 0.2584], ["Mg", 0.3624, 0.0029, 0.1321], ["O", 0.362, 0.0526, 0.4925], ["O", 0.2323, 0.2675, 0.3356], ["O", 0.3303, 0.8746, 0.2405], ["O", 0.2088, 0.0844, 0.0977], ["O", 0.6937, 0.9294, 0.5777], ["Mg", 0.6385, 0.5582, 0.3825], ["Mg", 0.2452, 0.4105, 0.8731], ["O", 0.6191, 0.193, 0.4285], ["Mg", 0.1153, 0.0906, 0.763], ["O", 0.8568, 0.7192, 0.6692], ["Mg", 0.6244, 0.1417, 0.058], ["Mg", 0.4006, 0.5994, 0.7772], ["O", 0.1059, 0.043, 0.3625], ["Mg", 0.878, 0.2606, 0.185], ["Mg", 0.1946, 0.5045, 0.5837], ["Mg", 0.3285, 0.8948, 0.4179], ["O", 0.1303, 0.1461, 0.5856], ["Mg", 0.0342, 0.3649, 0.7788], ["O", 0.9052, 0.4127, 0.1066], ["O", 0.1505, 0.7169, 0.3068], ["Mg", 0.4173, 0.6148, 0.4892], ["Al", 0.0578, 0.4402, 0.0943], ["O", 0.5788, 0.7789, 0.1402], ["Mg", 0.7101, 0.0487, 0.4523], ["Mg", 0.0157, 0.6198, 0.2438], ["Mg", 0.3022, 0.2859, 0.1604], ["O", 0.2472, 0.765, 0.9928], ["O", 0.705, 0.2588, 0.1605], ["O", 0.4549, 0.7871, 0.4359], ["Mg", 0.6068, 0.5557, 0.9053], ["Mg", 0.1022, 0.1526, 0.2186], ["Mg", 0.7161, 0.6032, 0.5965], ["O", 0.6396, 0.3069, 0.6633], ["Mg", 0.2253, 0.1338, 0.439], ["O", 0.3201, 0.2854, 0.9732], ["O", 0.5533, 0.5144, 0.5442], ["O", 0.9503, 0.877, 0.4347], ["O", 0.0435, 0.6108, 0.0782], ["O", 0.8512, 0.1396, 0.4989], ["Mg", 0.9454, 0.752, 0.0436], ["O", 0.0543, 0.861, 0.1452], ["O", 0.7909, 0.4532, 0.5332], ["O", 0.5563, 0.453, 0.0293], ["Al", 0.517, 0.4017, 0.6419], ["O", 0.6801, 0.5486, 0.2125], ["O", 0.2882, 0.1285, 0.7675], ["Mg", 0.7684, 0.9664, 0.9081], ["Mg", 0.1286, 0.6377, 0.9209], ["Mg", 0.4776, 0.3477, 0.9312], ["O", 0.5202, 0.0732, 0.6855], ["O", 0.9194, 0.9149, 0.9658], ["Mg", 0.0121, 0.8627, 0.82], ["Mg", 0.9937, 0.2545, 0.5437], ["O", 0.4804, 0.6815, 0.9182], ["O", 0.5449, 0.1956, 0.92], ["Mg", 0.8276, 0.7688, 0.3511]]}, "structure_after_r2scan": {"lattice_angstrom": [[11.237, -0.369, -0.09], [-0.369, 11.652, -0.068], [-0.09, -0.068, 11.477]], "sites_fractional": [["Mg", 0.0698, 0.9823, 0.5316], ["Mg", 0.8944, 0.1302, 0.7056], ["Mg", 0.7412, 0.3056, 0.54], ["Mg", 0.3791, 0.3837, 0.3889], ["O", 0.4115, 0.3193, 0.5562], ["O", 0.0902, 0.4039, 0.9349], ["Al", 0.9903, 0.6614, 0.7102], ["O", 0.2849, 0.5127, 0.4225], ["O", 0.1608, 0.9758, 0.879], ["O", 0.0232, 0.1994, 0.8378], ["Mg", 0.5597, 0.8457, 0.975], ["Mg", 0.2642, 0.2636, 0.6452], ["Mg", 0.0925, 0.9816, 0.0323], ["O", 0.0882, 0.4735, 0.2383], ["Mg", 0.2479, 0.7738, 0.6414], ["O", 0.8876, 0.2944, 0.6496], ["Mg", 0.1209, 0.8907, 0.2972], ["Mg", 0.3714, 0.1209, 0.9095], ["O", 0.9729, 0.2519, 0.3333], ["O", 0.3164, 0.6308, 0.6281], ["Mg", 0.8832, 0.5456, 0.9188], ["Mg", 0.2281, 0.5766, 0.2846], ["Mg", 0.1378, 0.2411, 0.9711], ["O", 0.4441, 0.4299, 0.7952], ["Mg", 0.8508, 0.9356, 0.1226], ["Mg", 0.5671, 0.2053, 0.2783], ["Mg", 0.3692, 0.0271, 0.6568], ["O", 0.5132, 0.5386, 0.3418], ["O", 0.9524, 0.7079, 0.8753], ["O", 0.1893, 0.8604, 0.5055], ["Mg", 0.5359, 0.4562, 0.1961], ["Mg", 0.5011, 0.1788, 0.5417], ["O", 0.4201, 0.9642, 0.9784], ["O", 0.7506, 0.6544, 0.9893], ["Mg", 0.5683, 0.9189, 0.7118], ["O", 0.3815, 0.876, 0.7216], ["O", 0.91, 0.6234, 0.3748], ["O", 0.7002, 0.6982, 0.4498], ["O", 0.8372, 0.769, 0.1821], ["Mg", 0.7303, 0.395, 0.0717], ["O", 0.4442, 0.3151, 0.2434], ["O", 0.7212, 0.9386, 0.3466], ["O", 0.281, 0.5675, 0.8971], ["O", 0.1909, 0.3939, 0.7028], ["O", 0.1186, 0.2907, 0.1304], ["Mg", 0.8745, 0.2602, 0.9234], ["Mg", 0.9103, 0.0255, 0.3609], ["Mg", 0.0554, 0.7302, 0.4522], ["O", 0.6898, 0.9724, 0.0584], ["O", 0.0621, 0.4015, 0.4822], ["Mg", 0.7741, 0.7309, 0.8241], ["Mg", 0.7804, 0.4314, 0.7328], ["Mg", 0.2973, 0.8782, 0.8764], ["O", 0.3401, 0.6329, 0.1576], ["Al", 0.0951, 0.3585, 0.3391], ["Al", 0.3555, 0.6533, 0.003], ["Mg", 0.9386, 0.5128, 0.4973], ["O", 0.5119, 0.0612, 0.201], ["O", 0.7043, 0.5793, 0.7707], ["Mg", 0.2166, 0.771, 0.154], ["O", 0.0571, 0.6218, 0.5757], ["Mg", 0.6264, 0.1878, 0.7834], ["O", 0.667, 0.8612, 0.8369], ["O", 0.9826, 0.9775, 0.6915], ["O", 0.92, 0.0728, 0.1918], ["Al", 0.7134, 0.6754, 0.1346], ["Mg", 0.8518, 0.883, 0.5947], ["O", 0.779, 0.1318, 0.8362], ["O", 0.9496, 0.5167, 0.7562], ["O", 0.1267, 0.7497, 0.7598], ["Mg", 0.6142, 0.8285, 0.4531], ["Mg", 0.6151, 0.932, 0.2105], ["O", 0.7818, 0.3956, 0.901], ["Mg", 0.474, 0.688, 0.2674], ["Mg", 0.3569, 0.0008, 0.1394], ["O", 0.3717, 0.0605, 0.486], ["O", 0.2247, 0.2737, 0.3381], ["O", 0.294, 0.894, 0.2519], ["O", 0.2145, 0.095, 0.111], ["O", 0.6804, 0.9149, 0.584], ["Mg", 0.7009, 0.5485, 0.3764], ["Mg", 0.2592, 0.4109, 0.8602], ["O", 0.6374, 0.197, 0.4396], ["Mg", 0.126, 0.0881, 0.7581], ["O", 0.8603, 0.7351, 0.6668], ["Mg", 0.604, 0.1187, 0.0607], ["Mg", 0.4055, 0.5982, 0.7652], ["O", 0.0965, 0.0418, 0.362], ["Mg", 0.8564, 0.2288, 0.2036], ["Mg", 0.1898, 0.5111, 0.572], ["Mg", 0.3407, 0.8974, 0.416], ["O", 0.1338, 0.152, 0.5774], ["Mg", 0.0294, 0.3706, 0.7588], ["O", 0.8994, 0.3421, 0.0856], ["O", 0.132, 0.7093, 0.2971], ["Mg", 0.4237, 0.612, 0.4933], ["Al", 0.0431, 0.4196, 0.0858], ["O", 0.588, 0.7631, 0.1582], ["Mg", 0.7051, 0.0503, 0.4835], ["Mg", 0.9899, 0.6112, 0.2321], ["Mg", 0.2918, 0.2623, 0.1574], ["O", 0.2501, 0.7608, 0.9906], ["O", 0.6882, 0.2458, 0.1603], ["O", 0.4525, 0.7743, 0.4153], ["Mg", 0.6118, 0.5627, 0.9126], ["Mg", 0.0837, 0.1495, 0.2278], ["Mg", 0.7038, 0.6178, 0.6032], ["O", 0.6321, 0.3224, 0.6747], ["Mg", 0.2305, 0.1348, 0.4311], ["O", 0.3125, 0.282, 0.9713], ["O", 0.5338, 0.5474, 0.6039], ["O", 0.9488, 0.8697, 0.4413], ["O", 0.0027, 0.5801, 0.0592], ["O", 0.8725, 0.0943, 0.5169], ["Mg", 0.9447, 0.7535, 0.0399], ["O", 0.0658, 0.8538, 0.1342], ["O", 0.7681, 0.4713, 0.5204], ["O", 0.5645, 0.4511, 0.0316], ["Al", 0.5086, 0.4093, 0.6561], ["O", 0.7112, 0.5375, 0.2015], ["O", 0.2984, 0.1406, 0.7542], ["Mg", 0.7734, 0.9821, 0.9054], ["Mg", 0.1299, 0.6468, 0.9057], ["Mg", 0.4768, 0.3407, 0.9376], ["O", 0.5397, 0.0818, 0.6743], ["O", 0.921, 0.9215, 0.9643], ["Mg", 0.0219, 0.8716, 0.8226], ["Mg", 0.9907, 0.2397, 0.5131], ["O", 0.4873, 0.6845, 0.9239], ["O", 0.5364, 0.1909, 0.9255], ["Mg", 0.8287, 0.7688, 0.3573]]}, "run_times": ["r²SCAN and HSE06 on the channel's crystal in our DFT code (8 atoms): 8 s on 16 vCPUs (Intel Xeon).", "melt, quench and vibrations of the glass with PET-MAD, 6 runs (131 atoms): 1,140 to 2,102 s each on 4 vCPUs (AMD EPYC, Intel Xeon).", "r²SCAN relaxation of the glass in our DFT code, 6 runs (131 atoms): 103 to 447 s each on 16 vCPUs (AMD EPYC, Intel Xeon).", "levels of the glass in our DFT code, once with HSE06 and twice with dielectric-dependent PBE0, 6 runs (131 atoms): 285 to 595 s each on 16 vCPUs (AMD EPYC).", "melt and quench of the insulator on the channel with PET-MAD, 10 runs (303 atoms): 625 to 1,779 s each on 16 vCPUs (AMD EPYC, Intel Xeon).", "r²SCAN relaxation of the stack in our DFT code, 10 runs (399 atoms): 185 to 475 s each on 16 vCPUs (Intel Xeon)."]}